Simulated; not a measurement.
{"formula": "CsAgCl2", "space_group": "P4/nmm", "property": "electric field gradients and quadrupole couplings", "method": {"name": "r²SCAN+rVV10", "program": "dft", "known_error": "In our tests on 74 crystals, 83 quadrupole couplings of various elements lay typically 10% from the measured ones, and within 25% four times in five, though small ones can be far off."}, "notes": ["The gradients are for atoms at rest. Vzz is the tensor's principal value of largest size. A coupling is the size of eQVzz/h, for the isotope's tabulated quadrupole moment Q (Stone, IAEA, INDC(NDS)-0833, 2021). A site's number counts its element's sites in the structure's order.", "The remaining notes are on the crystal's structure and ground state.", "r²SCAN+rVV10 puts Cu's and Ag's filled d levels too high, so such a compound's gap is typically 1 to 2 eV too narrow, and can close."], "values": {"sites": {"Cs": {"Vzz_1e21_V_per_m2": -0.59, "asymmetry": 0.0, "isotope": "133Cs", "quadrupole_coupling_size_MHz": 0.049, "highest_NQR_line_MHz": 0.011}, "Ag": {"Vzz_1e21_V_per_m2": -2.55, "asymmetry": 0.0}, "Cl1": {"Vzz_1e21_V_per_m2": -2.62, "asymmetry": 0.0, "Vzz_axis": "along c", "isotope": "35Cl", "quadrupole_coupling_size_MHz": 5.18, "highest_NQR_line_MHz": 2.59}, "Cl2": {"Vzz_1e21_V_per_m2": 7.14, "asymmetry": 0.0, "Vzz_axis": "along c (towards a neighbouring Ag)", "isotope": "35Cl", "quadrupole_coupling_size_MHz": 14.1, "highest_NQR_line_MHz": 7.06}}}, "structure": {"origin_choice": 2, "cell": {"a": 5.001, "c": 9.742}, "sites": [["Cs", "2c", 0.25, 0.25, 0.2917], ["Ag", "2c", 0.25, 0.25, 0.8976], ["Cl", "2a", 0.75, 0.25, 0], ["Cl", "2c", 0.25, 0.25, 0.6408]], "relaxed_in": "r²SCAN+rVV10", "starting_structure": "a calculated one from the Materials Project"}, "ground_state": {"method": "r²SCAN+rVV10", "program": "dft", "energy_above_hull_meV_per_atom": 0, "magnetic_order": "none"}, "notes_on_the_results": {"notes": ["By Löwdin's projections, Cl1's p orbital along the axis of Vzz holds 1.86 electrons, and the two across it 1.84 each on average; Cl2's p orbital along the axis of Vzz holds 1.78 electrons, and the two across it 1.87 each on average. These counts move charge from anions to cations, so they compare only between sites with like neighbours, and to about 0.03 electron. In our tests an imbalance of under 0.2 electron followed the gradient poorly."]}, "run_times": {"this_property": ["r²SCAN+rVV10 single point with electric field gradients (8 atoms, 192 k-points): 18 s on 4 vCPUs (AMD EPYC).", "r²SCAN+rVV10 single point (8 atoms, 192 k-points): 15 s on 4 vCPUs (AMD EPYC).", "Together these used 2.2 vCPU-minutes."]}}